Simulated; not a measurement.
{"formula": "BaCdSb", "space_group": "C2/m", "property": "band gap", "method": {"name": "HSE06, without phonons or spin–orbit coupling, but for the values that name the coupling", "program": "dft", "known_error": "In our tests on 27 semiconductors to which it gave under 1 eV, HSE06 missed the measured gap by 0.2 eV on average."}, "notes": ["The change that spin–orbit coupling makes to the gap is from HSE06 made self-consistent with it.", "Coordinates of k are in the reciprocal axes of the conventional cell."], "structure": {"cell": {"a": 11.745, "b": 4.965, "c": 7.377, "beta": 99.63}, "sites": [["Ba", "4i", 0.122, 0, 0.2754], ["Cd", "4i", 0.392, 0, 0.0671], ["Sb", "4i", 0.1756, 0, 0.7615]], "relaxed_in": "r²SCAN+rVV10", "starting_structure": "a calculated one from the Alexandria database"}, "values": {"band_gap_eV": 0.71, "gap_type": "indirect", "valence_top_at": "zone-boundary point k = (1, 0, 0)", "conduction_bottom_at": "zone-boundary point k = (0, 0, 0.5)", "least_direct_gap_eV": 1.11, "least_direct_gap_at": "zone-boundary point k = (1, 0, −0.5)", "band_gap_with_spin_orbit_eV": 0.66, "least_direct_gap_with_spin_orbit_eV": 1.06}, "ground_state": {"method": "r²SCAN+rVV10", "program": "dft", "energy_above_hull_meV_per_atom": 28, "band_gap_eV": 0.53, "band_gap_with_spin_orbit_eV": 0.49, "magnetic_order": "none"}, "run_times": {"this_property": ["HSE06 single point with band energies, 2 runs (6 atoms): 11 s (30 k-points, bands at 2 k-points) and 37 s (72 k-points, bands at 6 k-points) on 16 vCPUs (Intel Xeon).", "HSE06+SOC single point with band energies (6 atoms, 30 k-points, bands at 2 k-points): 80 s on 16 vCPUs (Intel Xeon).", "Together these used 34 vCPU-minutes."]}}